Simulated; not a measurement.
{"formula": "Rb2HfCl6", "space_group": "Fm-3m", "property": "Bader charges", "method": {"name": "r²SCAN+rVV10, with Bader's analysis of the density", "program": "our DFT code", "known_error": "In our tests on over 100 crystals, our DFT code's and VASP's mean charges of an element differed by 0.01 e in the median, and by about 0.3 e at most, in perchlorates, where our DFT code's match a calculation with all the electrons."}, "notes": ["A Bader charge is not an oxidation state: in a salt it's usually smaller, and in an alloy it also counts how the atoms share the space.", "Our own script averages the atoms' charges, and gives any maximum of the density on a bond between two like atoms of a non-metal or metalloid to those atoms.", "The values leave out spin–orbit coupling.", "The remaining notes are on the crystal's structure and ground state.", "The gap of a halide in r²SCAN+rVV10 is typically 25 to 35% too narrow, by our tests.", "With spin–orbit coupling a gap in r²SCAN+rVV10 is usually too narrow, so it needn't be nearer the real one than the gap without."], "values": {"mean_charges_e": {"Rb": 0.89, "Hf": 2.49, "Cl": -0.71}, "mean_basin_volumes_Å3": {"Rb": 27.5, "Hf": 11.2, "Cl": 30.9}}, "structure": {"cell": {"a": 10.025}, "sites": [["Rb", "8c", 0.25, 0.25, 0.25], ["Hf", "4a", 0, 0, 0], ["Cl", "24e", 0.2442, 0, 0]], "relaxed_in": "r²SCAN+rVV10", "starting_structure": "a calculated one from the Alexandria database"}, "ground_state": {"method": "r²SCAN+rVV10", "program": "our DFT code", "energy_above_hull_meV_per_atom": 0, "magnetic_order": "none"}, "run_times": {"this_property": ["Our DFT code, r²SCAN+rVV10 single point with Bader charges (9 atoms, 6×6×6 k-mesh): 21 s on 4 vCPUs (Intel Xeon)."]}}